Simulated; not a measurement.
{"formula": "K3ErSc2S6", "space_group": "C2/m", "property": "orbital make-up of the electronic states", "method": {"name": "r²SCAN, with Löwdin's projections of the states", "program": "our DFT code", "known_error": "In our tests on 61 crystals, our DFT code and VASP agreed within 0.05 eV on a centre and 1 point on a share nine times in ten, but another choice of orbitals often changes a share by 10 to 60% of itself, and typically moves a centre by 0.1 eV, or by 0.3 for an early metal's d and 0.7 for a metal's p."}, "notes": ["Our DFT code projects the states on free atoms' orbitals, made orthogonal by Löwdin's method, and our own script averages over energy, so counts and shares are approximate.", "A shell's centre is the mean energy of the middle 80% of its filled states, over all its element's atoms, and its marks are the means around their 10% and 90% points. Its count includes its share of the bonds, so a formally empty shell has one too.", "Energies are from the valence-band top, and states are counted down to −17 eV. A shell may have gaps between its marks, so its centre is a mean and needn't be a level. Weight in a distant band can pull a mark far out, and the centre too.", "The shares of the highest filled and the lowest empty state are means over any states that are degenerate with them. Those within 0.3 eV can differ, since a flatter band nearby can outweigh that state.", "The rest of the states lies in shells that aren't named, such as most elements' outer s, or in no orbital, as between the atoms. Most metals' empty p shells aren't projected on, so their neighbours' counts and shares take in part of that weight.", "The d shells of Er and Sc are wide enough to take in part of the neighbours' states, so their weight in the filled states can be too high.", "The remaining notes are on the crystal's structure and ground state.", "Er is calculated as trivalent, with its 4f electrons held in the core, so their moment and levels are left out. Its PAW file is pslibrary's, regenerated with an added f projector that was set by agreement with VASP.", "The gap in r²SCAN is usually too narrow, but the 4f levels that are left out, above all Pr's and Tb's, can really lie inside a wide gap, and make the real one narrower still."], "values": {"filled_shells": {"K 3p": {"electrons_per_atom": 6.0, "centre_eV": -13.11, "lower_mark_eV": -13.3, "upper_mark_eV": -12.7}, "Er 5d": {"electrons_per_atom": 1.8, "centre_eV": null, "lower_mark_eV": null, "upper_mark_eV": -1.3}, "Sc 3d": {"electrons_per_atom": 1.5, "centre_eV": null, "lower_mark_eV": null, "upper_mark_eV": -1.2}, "S 3p": {"electrons_per_atom": 5.0, "centre_eV": -1.71, "lower_mark_eV": -2.9, "upper_mark_eV": -0.6}}, "shares_within_0.3_eV_of_the_valence_band_top_percent": {"S 3p": 96, "Sc 3d": 2, "Er 5d": 1, "the rest": 2}, "shares_within_0.3_eV_of_the_conduction_band_bottom_percent": {"Sc 3d": 64, "Er 5d": 16, "S 3p": 7, "the rest": 14}, "shares_of_the_highest_filled_state_percent": {"S 3p": 99, "the rest": 1}, "shares_of_the_lowest_empty_state_percent": {"Sc 3d": 61, "Er 5d": 17, "S 3p": 6, "the rest": 16}}, "structure": {"cell": {"a": 6.728, "b": 11.656, "c": 7.614, "beta": 107.16}, "sites": [["K", "2a", 0, 0, 0], ["K", "4g", 0, 0.3351, 0], ["Er", "2d", 0, 0.5, 0.5], ["Sc", "4h", 0, 0.1669, 0.5], ["S", "4i", 0.2219, 0, 0.6952], ["S", "8j", 0.2369, 0.3284, 0.6957]], "relaxed_in": "r²SCAN", "starting_structure": "a calculated one from the Alexandria database"}, "ground_state": {"method": "r²SCAN", "program": "our DFT code", "energy_above_hull_meV_per_atom": 5, "magnetic_order_without_4f_moments": "none"}, "notes_on_the_results": {"notes": ["Part of Er 5d lies far down, among the s bands, which pull its lower mark down to −11.4 eV, and can pull its centre too, which comes out at −3.36 eV, so neither is given as a value.", "Part of Sc 3d lies far down, among the s bands, which pull its lower mark down to −8.3 eV, and can pull its centre too, which comes out at −2.24 eV, so neither is given as a value.", "The highest energy at which K 3p holds most of the states is −12.93 eV, and the next band begins 0.65 eV above that."]}, "run_times": {"this_property": ["Our DFT code, r²SCAN single point with density of states (12 atoms, 100 k-points, 800-point k-mesh for the density of states): 1.9 min on 16 vCPUs (Intel Xeon)."]}}